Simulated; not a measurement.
{"formula": "NiIr2Ga3", "space_group": "P4/mmm", "property": "Mössbauer parameters", "of": {"nucleus": "193Ir"}, "method": {"name": "r²SCAN", "program": "dft", "known_error": "These runs use's own PAW data, which differ from the ground state's."}, "notes": ["Spin–orbit coupling is left out, which can move the gradients at and beside Ir. In our tests it moved some heavy elements' by next to nothing, and Bi's in Bi₂Se₃ by over half."], "values": {"sites": {"Ir": {"isomer_shift_mm_per_s": -1.04, "quadrupole_splitting_mm_per_s": 0.88, "Vzz_1e21_V_per_m2": 5.73, "asymmetry": 0, "Vzz_axis": "along c"}}}, "structure": {"cell": {"a": 2.953, "c": 9.109}, "sites": [["Ni", "1a", 0, 0, 0], ["Ir", "2g", 0, 0, 0.3274], ["Ga", "1d", 0.5, 0.5, 0.5], ["Ga", "2h", 0.5, 0.5, 0.1524]], "relaxed_in": "r²SCAN", "starting_structure": "a calculated one from the Alexandria database"}, "ground_state": {"method": "r²SCAN", "program": "dft", "energy_above_hull_meV_per_atom": 37, "magnetic_order": "none"}, "notes_on_the_results": {"notes": ["The parameters are for atoms at rest. Velocities are for the γ ray of 73 keV. The splitting has the sign of eQVzz, for the ground level's tabulated quadrupole moment Q of +751 mb (Stone, IAEA, INDC(NDS)-0833, 2021).", "By Löwdin's projections in the DFT code, Ir's d orbitals hold 8.14 electrons, and dxy + dx²−y² − (dxz + dyz)/2 − dz² is −0.06, with z along the axis of Vzz. These counts move charge from anions to cations, so they compare only between sites with like neighbours, and to about 0.03 electron. A positive imbalance makes Vzz more positive, but uneven p orbitals, which aren't counted, often outweigh it.", "The isomer shift is against Ir metal, from the density at the nucleus by a straight line that is fitted to the measured shifts of 7 sites. So few sites make the known error itself unsure, and five of them are complex ions, which we calculated in salts of our own choice."]}, "run_times": {"this_property": ["r²SCAN single point with electric field gradients (6 atoms, 4,704 k-points): 65 s on 4 vCPUs (Intel Xeon).", "r²SCAN single point with electric field gradients on a coarser k-mesh as a check (6 atoms, 2,250 k-points): 27 s on 4 vCPUs (Intel Xeon).", "r²SCAN single point (6 atoms, 1,152 k-points): 19 s on 4 vCPUs (AMD EPYC).", "Together these used 7.4 vCPU-minutes."]}}